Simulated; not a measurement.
{"material": "amorphous SiO₂/largely crystalline HfO₂ with an oxide layer of 75% Tm and 25% In", "family": "dipole layers between amorphous silica and largely crystalline hafnia", "design": {"dopant": "Tm", "codopant": "In", "share": 25}, "added_cations_1e14_per_cm2": {"In": 1.81, "Tm": 5.44}, "method": "Learned potentials made this structure. NEP89 quenched the two films, and PET-MAD relaxed them, and then, with every mass set to 25 u, melted the middle of the stack at 5000 K, held it at 3200 K for 4.5 ps, cooled it to 1400 K in 9 ps and then to 100 K, and relaxed it. r²SCAN in our DFT code at 500 eV (PAW, Γ point, dipole correction) then relaxed it for up to 12 steps, towards 0.12 eV/Å. Atoms tagged 0 stayed where the potentials put them, and those tagged 2 moved as one body. The undoped stacks' and crystalline oxides' values were calculated beforehand in our DFT code, with the same PAW files. A threshold shift is the vacuum step of a blank, which is the same stack with a layer of HfO₂, less this stack's. The learned potential is poor for open 4f shells, so it melted Lu in place of Tm, and only the DFT relaxation tells the two apart. There Tm is trivalent, with its 4f electrons held in the core, so their levels are left out of the gap.", "check_against_measurements": "This method missed its check: for six elements, differences between mean shifts were 0.32 V off, where 0.25 was allowed and predicting no change gives 0.44. That supports a large change's direction, and not its size. The other quantities are unchecked. No measured shift was compared for In. No measured shift was compared for Tm.", "limits": "There is no silicon channel, gate metal or fixed charge, and the layer was put at the interface by hand. The potentials have no explicit long-range electrostatics. PET-MAD's energies favour large dipoles more than r²SCAN's do, so it probably exaggerates differences between layers. The slab's free faces can set its gap. The melt's height is fixed by an assumed volume for each oxide, which the added thickness mostly repeats.", "note": "This is one small glass. Its step scatters from glass to glass by 0.6 to 1.2 V, depending on the layer, so only the mean of many is a prediction. A state's shares are as our DFT code divides it among the atoms, and another division would give other shares.", "caution": "Some of these results are doubtful; see the notes after them.", "zero_of_the_shifts": "The blank only adds HfO₂ to HfO₂, which should shift nothing, yet its vacuum step lies 0.26 ± 0.05 V from that of the stack with no layer, for an unknown cause. So the zero of these shifts is unsure by about that much, and those from the blank were mostly more negative than the measured ones. This layer's mean shift is negative from the blank and positive from the stack with no layer, so the calculation doesn't show which way it moves a threshold.", "threshold_shift_of_all_cells_V": {"mean": -0.171, "standard_error": 0.075, "cells": 128, "mean_from_the_stack_with_no_layer": 0.094}, "r2SCAN": {"vacuum_step_hafnia_less_silica_eV": -1.369, "slab_gap_eV": 3.572, "highest_filled_state_shares": {"O": 0.95, "Si": 0.0, "Hf": 0.04, "Tm": 0.01, "In": 0.0}, "lowest_empty_state_shares": {"O": 0.54, "Si": 0.02, "Hf": 0.21, "Tm": 0.01, "In": 0.22}, "threshold_shift_V": 0.224, "largest_force_left_eV_per_angstrom": 0.173, "dopants": {"In": {"effective_coordination_number": 4.38, "oxygen_bond_angstrom": 2.072, "share_of_its_oxygens_on_Si": 0.44, "share_of_its_oxygens_on_Hf": 0.67}, "Tm": {"effective_coordination_number": 5.06, "oxygen_bond_angstrom": 2.216, "share_of_its_oxygens_on_Si": 0.56, "share_of_its_oxygens_on_Hf": 0.68}}, "Si_O_Si_bridges": 38, "oxygens_on_one_Si": 20, "O_O_bonds": 0}, "structure_from_the_learned_potentials": {"cell_angstrom": [10.5, 10.5, 29.0], "elements": "O O O O O O O O O Si O O Si Si O Si Si Si O O O O O O O Si O O O O O Si O O O O O O O O O O Si Si Si O Si O O O Si O O O Si Si O O Si Si Si O Si O Si Si O O Si O Si Si O Hf O O Hf Hf Hf O O Hf Hf O O O O Hf O O O O Hf Hf Hf Hf Hf O O O O Hf Hf O O O Hf O Hf O O O Hf Hf O O Hf O O Hf O Hf O O O Hf Hf O O O O O O Hf O O O O O O O O O O Tm O Tm O Tm Tm O O O O O Tm Tm In O O In O O O", "tags": "01101110110101000101001000100111001000011100110111111101000100000100111121112212122111121122111111222112222212221121222222121221111122122212111111111111111111111111", "positions_angstrom": [[2.528, 2.356, 7.715], [2.355, 7.335, 10.891], [9.009, 0.015, 10.468], [9.384, 2.866, 5.442], [9.3, 5.841, 17.441], [8.419, 6.243, 11.994], [8.77, 0.707, 18.036], [5.701, 1.542, 8.1], [4.773, 1.232, 10.385], [2.23, 8.402, 9.703], [9.777, 0.232, 5.712], [2.014, 4.539, 12.4], [1.121, 2.605, 8.489], [9.286, 8.764, 15.1], [4.651, 5.591, 5.172], [5.046, 5.304, 8.326], [5.757, 1.38, 6.487], [9.896, 9.43, 9.695], [10.267, 6.33, 7.527], [4.341, 6.983, 17.556], [6.161, 8.542, 7.83], [0.676, 4.146, 8.332], [1.008, 1.507, 15.551], [8.3, 8.687, 6.16], [2.06, 7.514, 8.313], [2.782, 2.344, 6.096], [4.46, 8.577, 15.066], [6.246, 7.569, 5.387], [6.214, 5.723, 7.294], [0.932, 2.698, 17.92], [0.999, 9.484, 9.837], [8.654, 6.695, 10.499], [2.756, 3.814, 5.408], [6.211, 10.37, 6.013], [7.179, 2.227, 10.276], [10.495, 1.789, 7.647], [9.468, 9.701, 8.166], [2.093, 6.323, 6.003], [4.251, 1.66, 5.874], [5.878, 9.109, 10.294], [1.232, 2.342, 10.07], [7.33, 7.016, 9.651], [6.706, 8.83, 6.333], [8.045, 3.649, 6.028], [4.588, 10.098, 10.68], [3.477, 9.451, 9.669], [3.29, 5.213, 5.991], [4.404, 9.871, 12.243], [7.32, 0.592, 12.392], [4.879, 6.642, 9.276], [0.969, 0.378, 14.35], [5.381, 3.916, 9.272], [6.957, 3.168, 16.349], [9.626, 7.943, 10.278], [1.117, 7.121, 7.042], [2.874, 8.321, 14.745], [1.428, 1.684, 5.447], [7.371, 4.934, 5.2], [9.78, 4.975, 8.294], [8.167, 1.184, 11.194], [6.162, 5.963, 5.689], [6.855, 2.518, 6.052], [9.676, 9.382, 6.595], [8.59, 4.231, 7.468], [10.389, 1.69, 6.016], [6.026, 7.865, 9.277], [3.717, 4.89, 7.521], [0.492, 8.458, 6.35], [1.525, 2.83, 16.344], [9.262, 5.293, 9.803], [5.708, 2.274, 9.524], [5.802, 5.097, 14.266], [3.407, 9.138, 23.828], [0.771, 2.847, 11.939], [6.962, 6.806, 18.106], [1.14, 1.249, 13.008], [1.658, 2.738, 23.398], [1.658, 7.987, 23.395], [8.312, 1.703, 19.631], [6.91, 6.697, 23.764], [3.425, 0.19, 20.125], [3.407, 5.323, 22.297], [5.158, 7.986, 23.396], [2.426, 7.101, 13.761], [7.095, 0.171, 20.21], [2.152, 9.772, 14.534], [6.602, 5.324, 20.139], [10.412, 0.073, 22.297], [9.776, 8.826, 16.7], [4.852, 1.077, 17.563], [10.406, 3.888, 23.821], [5.157, 9.453, 22.008], [1.923, 1.46, 19.59], [5.303, 0.478, 19.349], [5.024, 3.839, 19.778], [7.262, 4.749, 17.385], [5.121, 2.405, 16.074], [6.836, 8.017, 20.393], [10.409, 6.699, 23.764], [3.409, 1.448, 23.77], [1.659, 4.202, 22.006], [0.358, 7.048, 16.866], [5.259, 7.192, 19.568], [8.66, 9.457, 22.004], [1.66, 1.475, 21.816], [8.661, 6.728, 21.81], [8.658, 2.736, 23.391], [10.409, 9.14, 23.822], [10.226, 9.943, 18.415], [6.905, 3.886, 23.817], [5.155, 1.474, 21.81], [6.909, 1.447, 23.761], [8.314, 7.009, 19.728], [1.906, 6.654, 19.749], [5.158, 6.725, 21.812], [1.128, 8.063, 18.462], [5.156, 2.736, 23.391], [8.657, 4.205, 22.003], [8.664, 1.477, 21.808], [10.408, 5.322, 22.296], [1.661, 6.724, 21.812], [6.908, 0.07, 22.295], [3.354, 8.028, 19.814], [3.408, 3.889, 23.823], [2.209, 7.712, 16.147], [6.907, 5.322, 22.296], [3.408, 0.071, 22.301], [10.45, 5.69, 20.147], [5.16, 6.097, 13.144], [3.608, 5.495, 20.13], [1.623, 5.606, 17.958], [5.266, 1.158, 14.684], [1.661, 9.451, 22.004], [8.659, 7.989, 23.392], [9.405, 8.548, 19.491], [3.408, 6.697, 23.768], [10.408, 1.447, 23.767], [5.156, 4.203, 22.001], [4.579, 4.323, 15.057], [6.909, 9.138, 23.821], [6.33, 2.389, 19.468], [10.433, 0.77, 20.072], [8.513, 3.592, 18.745], [10.059, 10.018, 14.384], [3.167, 8.978, 17.896], [3.111, 2.939, 16.567], [8.16, 4.161, 12.082], [7.667, 8.823, 15.008], [3.476, 5.2, 16.732], [6.089, 7.863, 16.408], [1.148, 4.315, 15.652], [1.669, 0.102, 18.111], [10.087, 7.283, 14.864], [9.287, 2.314, 11.553], [10.035, 4.117, 13.016], [0.731, 5.535, 13.874], [5.952, 10.11, 13.612], [10.4, 4.366, 18.517], [6.813, 4.079, 13.569], [3.332, 2.841, 19.666], [3.407, 6.16, 12.131], [6.531, 5.89, 15.586], [5.213, 4.444, 17.876], [5.33, 9.124, 18.432]]}, "structure_after_r2SCAN": {"cell_angstrom": [10.5, 10.5, 29.0], "elements": "O O O O O O O O O Si O O Si Si O Si Si Si O O O O O O O Si O O O O O Si O O O O O O O O O O Si Si Si O Si O O O Si O O O Si Si O O Si Si Si O Si O Si Si O O Si O Si Si O Hf O O Hf Hf Hf O O Hf Hf O O O O Hf O O O O Hf Hf Hf Hf Hf O O O O Hf Hf O O O Hf O Hf O O O Hf Hf O O Hf O O Hf O Hf O O O Hf Hf O O O O O O Hf O O O O O O O O O O Tm O Tm O Tm Tm O O O O O Tm Tm In O O In O O O", "tags": "01101110110101000101001000100111001000011100110111111101000100000100111121112212122111121122111111222112222212221121222222121221111122122212111111111111111111111111", "positions_angstrom": [[2.528, 2.356, 7.715], [2.289, 7.537, 10.846], [8.926, 0.01, 10.485], [9.384, 2.866, 5.442], [8.82, 6.177, 17.279], [8.777, 6.268, 12.046], [8.207, 1.008, 17.872], [5.701, 1.542, 8.1], [4.705, 1.313, 10.35], [2.198, 8.524, 9.616], [9.777, 0.232, 5.712], [1.659, 4.811, 12.28], [1.121, 2.605, 8.489], [8.86, 9.132, 14.951], [4.651, 5.591, 5.172], [5.046, 5.304, 8.326], [5.757, 1.38, 6.487], [9.892, 9.504, 9.691], [10.267, 6.33, 7.527], [3.928, 7.364, 17.434], [6.161, 8.542, 7.83], [0.676, 4.146, 8.332], [0.52, 1.944, 15.395], [8.3, 8.687, 6.16], [2.06, 7.514, 8.313], [2.782, 2.344, 6.096], [4.016, 8.88, 14.989], [6.246, 7.569, 5.387], [6.214, 5.723, 7.294], [0.452, 3.111, 17.732], [0.988, 9.628, 9.774], [8.733, 6.754, 10.515], [2.756, 3.814, 5.408], [6.211, 10.37, 6.013], [7.134, 2.279, 10.222], [10.495, 1.789, 7.647], [9.468, 9.701, 8.166], [2.093, 6.323, 6.003], [4.251, 1.66, 5.874], [5.785, 9.175, 10.276], [1.194, 2.382, 10.077], [7.296, 7.094, 9.886], [6.706, 8.83, 6.333], [8.045, 3.649, 6.028], [4.482, 10.174, 10.577], [3.448, 9.558, 9.475], [3.29, 5.213, 5.991], [4.173, 9.986, 12.123], [7.179, 0.749, 12.346], [4.9, 6.652, 9.264], [0.595, 0.694, 14.331], [5.366, 3.942, 9.264], [6.458, 3.533, 16.239], [9.69, 7.987, 10.235], [1.117, 7.121, 7.042], [2.445, 8.578, 14.655], [1.428, 1.684, 5.447], [7.371, 4.934, 5.2], [9.78, 4.975, 8.294], [8.095, 1.23, 11.145], [6.162, 5.963, 5.689], [6.855, 2.518, 6.052], [9.676, 9.382, 6.595], [8.59, 4.231, 7.468], [10.389, 1.69, 6.016], [6.009, 7.9, 9.308], [3.717, 4.89, 7.521], [0.492, 8.458, 6.35], [1.007, 3.311, 16.151], [9.205, 5.331, 9.778], [5.664, 2.313, 9.495], [5.53, 5.481, 14.172], [2.841, 9.559, 23.674], [0.639, 2.982, 11.911], [6.519, 7.21, 18.002], [1.03, 1.387, 12.944], [1.092, 3.158, 23.244], [1.092, 8.407, 23.241], [7.782, 2.05, 19.454], [6.344, 7.118, 23.61], [2.864, 0.599, 19.978], [2.841, 5.743, 22.143], [4.592, 8.406, 23.242], [1.991, 7.444, 13.588], [6.516, 0.583, 20.059], [1.692, 10.041, 14.725], [6.034, 5.73, 19.991], [9.846, 0.494, 22.143], [9.296, 9.138, 16.552], [4.254, 1.495, 17.403], [9.84, 4.309, 23.667], [4.591, 9.874, 21.854], [1.378, 1.858, 19.411], [4.729, 0.92, 19.194], [4.472, 4.256, 19.613], [6.758, 5.104, 17.284], [4.624, 2.796, 15.91], [6.319, 8.436, 20.266], [9.843, 7.12, 23.61], [2.843, 1.869, 23.616], [1.093, 4.623, 21.852], [-0.113, 7.308, 16.654], [4.737, 7.615, 19.441], [8.094, 9.878, 21.85], [1.094, 1.896, 21.662], [8.095, 7.148, 21.656], [8.092, 3.156, 23.236], [9.843, 9.561, 23.668], [9.712, 10.293, 18.246], [6.339, 4.307, 23.663], [4.589, 1.895, 21.656], [6.343, 1.868, 23.607], [7.816, 7.447, 19.604], [1.366, 7.074, 19.59], [4.592, 7.146, 21.658], [0.607, 8.413, 18.22], [4.59, 3.157, 23.237], [8.091, 4.626, 21.849], [8.098, 1.898, 21.654], [9.842, 5.742, 22.142], [1.095, 7.145, 21.658], [6.342, 0.491, 22.141], [2.814, 8.436, 19.619], [2.842, 4.31, 23.669], [1.831, 7.822, 16.009], [6.341, 5.743, 22.141], [2.842, 0.492, 22.147], [9.884, 6.102, 20.002], [4.934, 6.514, 13.058], [3.049, 5.901, 19.995], [1.152, 5.955, 17.861], [4.882, 1.528, 14.534], [1.095, 9.871, 21.85], [8.093, 8.41, 23.238], [8.956, 8.965, 19.437], [2.842, 7.118, 23.613], [9.842, 1.868, 23.613], [4.59, 4.624, 21.847], [4.237, 4.732, 14.871], [6.343, 9.559, 23.667], [5.785, 2.802, 19.302], [9.877, 1.196, 19.886], [8.02, 3.942, 18.621], [9.655, 10.392, 14.268], [2.658, 9.356, 17.675], [2.604, 3.417, 16.294], [8.016, 4.176, 12.054], [7.24, 9.2, 14.843], [2.985, 5.668, 16.5], [5.661, 8.271, 16.353], [0.603, 4.819, 15.512], [1.145, 0.469, 17.961], [9.633, 7.662, 14.678], [9.21, 2.372, 11.455], [9.814, 4.056, 13.082], [0.126, 5.916, 13.488], [5.644, 10.418, 13.54], [9.898, 4.74, 18.405], [6.572, 4.495, 13.454], [2.796, 3.228, 19.502], [3.135, 6.338, 12.174], [6.193, 6.274, 15.503], [4.69, 4.835, 17.712], [4.805, 9.552, 18.275]]}, "notes_on_the_results": {"known_limit": "Where our DFT code holds a lanthanide's 4f shell in the core, it uses pslibrary's PAW files with an added f projector. That projector was set by agreement with VASP, so a repeat in VASP isn't wholly independent. "}, "run_times": ["melt and quench of 2 cells with the learned potential PET-MAD, 64 runs (164 atoms): 2,062 to 6,628 s each on 4 vCPUs (AMD EPYC, Intel Xeon).", "r²SCAN relaxation in our DFT code, 128 runs (164 atoms): 166 to 1,168 s each on 16 vCPUs (AMD EPYC, Intel Xeon).", "HSE06 single point in our DFT code, 4 runs (164 atoms): 522 to 1,091 s each on 16 vCPUs (AMD EPYC, Intel Xeon)."]}